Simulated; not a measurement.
{"formula": "Ba3Cr2O6", "space_group": "R-3c", "property": "electric field gradients and quadrupole couplings", "method": {"name": "r²SCAN+U (U = 1 eV on Cr)", "program": "dft", "known_error": "In our tests on 74 crystals, none a known magnet or with a U, 83 quadrupole couplings lay typically 10% from the measured ones, but small ones can be far off, and in four salts with nearly degenerate d orbitals Fe's Mössbauer splittings were mostly 1.6 to 3 times too large."}, "notes": ["The gradients are for atoms at rest. Vzz is the tensor's principal value of largest size. A coupling is the size of eQVzz/h, for the isotope's tabulated quadrupole moment Q (Stone, IAEA, INDC(NDS)-0833, 2021). A site's number counts its element's sites in the structure's order.", "The gradients are those of the magnetic state, whose order, uneven filling of the orbitals or slight distortion can give a site a gradient or an asymmetry that the structure's symmetry forbids. Where it makes a site's atoms differ, the largest is given. An NQR line leaves out the hyperfine field of that order, which would split it.", "The remaining notes are on the crystal's structure and ground state.", "In our tests on oxides, the gap in r²SCAN with a U missed measured ones by 0.5 eV on average, and was about as often too wide as too narrow.", "r²SCAN+U can choose the wrong magnetic order, or give one to a crystal that really has none."], "structure": {"cell": {"a": 10.179, "c": 10.856}, "sites": [["Ba", "18e", 0.3667, 0, 0.25], ["Cr", "6a", 0, 0, 0.25], ["Cr", "6b", 0, 0, 0], ["O", "36f", 0.0297, 0.1625, 0.3798]], "relaxed_in": "r²SCAN+U (U = 1 eV on Cr)", "starting_structure": "a guess, made by putting other elements into another crystal's structure, and relaxing or resizing it with learned potentials"}, "values": {"sites": {"Ba": {"Vzz_1e21_V_per_m2": 15.1, "asymmetry": 0.71, "isotope": "137Ba", "quadrupole_coupling_size_MHz": 86.3, "highest_NQR_line_MHz": 46.7}, "Cr1": {"Vzz_1e21_V_per_m2": 1.63, "asymmetry": 0.0, "isotope": "53Cr", "quadrupole_coupling_size_MHz": 5.9, "highest_NQR_line_MHz": 2.95}, "Cr2": {"Vzz_1e21_V_per_m2": -1.59, "asymmetry": 0.0, "isotope": "53Cr", "quadrupole_coupling_size_MHz": 5.76, "highest_NQR_line_MHz": 2.88}, "O": {"Vzz_1e21_V_per_m2": -3.97, "asymmetry": 0.59, "Vzz_axis": "at 89° to its shortest bond (to Cr)", "isotope": "17O", "quadrupole_coupling_size_MHz": 2.46, "highest_NQR_line_MHz": 0.695}}}, "ground_state": {"method": "r²SCAN+U", "program": "dft", "energy_above_hull_meV_per_atom": 0, "magnetic_order": "ferrimagnetic"}, "notes_on_the_results": {"notes": ["By Löwdin's projections, O's p orbital along the axis of Vzz holds 1.73 electrons, and the two across it 1.64 each on average. These counts move charge from anions to cations, so they compare only between sites with like neighbours, and to about 0.03 electron. In our tests an imbalance of under 0.2 electron followed the gradient poorly."]}, "run_times": {"this_property": ["r²SCAN+U single point with electric field gradients (22 atoms, 128 k-points, spin-polarised): 21 s on 16 vCPUs (AMD EPYC).", "r²SCAN+U single point (22 atoms, 128 k-points, spin-polarised): 25 s on 16 vCPUs (AMD EPYC).", "Together these used 12 vCPU-minutes."]}}